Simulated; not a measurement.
{"property": "formation energy and charge levels of a defect in a 2D semiconductor or insulator", "host": "monolayer MoSe₂ (2H)", "formula": "MoSe2", "defect": "As on a site of Se beside a vacancy on a site of Se across the layer", "symbol": "As_Se–v_Se(across)", "series": ["Atoms on a site of Se, beside a vacancy on a site of Se across the layer, in monolayer MoSe₂, with what is put in changing", "Monolayers with As on the site of an anion beside a vacancy on the site of an anion across the layer, with the host changing"], "method": "Plane-wave PAW DFT in our DFT code, on a free-standing monolayer that repeats only in its plane, with no symmetry and no vibrations. r²SCAN+rVV10 made 72 rough relaxations in a cell of 48 sites at one k-point, from different sites, remade bonds, random moves and net spins, and from the lowest neutral shapes among 120 relaxations in a learned potential. The search had no starts from the learned potential PET-MAD. In 3,051 other cases its starts gave a neutral form over 0.1 eV (4% of a typical gap) below the other first starts' in 1.0%, and such a form of another defect in 2.4%. That test covered only neutral states. r²SCAN+rVV10 relaxed the lowest few at each charge in the main cell of 108 sites at Γ, and HSE06, which has no dispersion here, relaxed the lowest few of those, and each charge's shape at the next. r²SCAN+rVV10 also tried HSE06's lowest. rev-vdW-DF2 relaxed only r²SCAN+rVV10's lowest, or failing that HSE06's. Each of these three functionals has its own lattice, which is held. Forces were brought under 0.025 eV/Å. The charges from −2 to +2 were tried. The screened hybrid is a single point on HSE06's structure. It is r²SCAN with a share of exact exchange that follows the sheet's calculated screening, from 6% at short range to 100% at long range. Spin–orbit coupling is only in the values that name it, which are single points with any moment along the normal. Each listed charge's lowest state in the main cell was tested by our DFT code's search for lower electronic states. A charged cell is corrected to a lone defect by our own form of the dielectric-slab correction (after Komsa and others, Phys. Rev. X 4, 031044), with r²SCAN+rVV10's static polarisabilities and the far atoms' potentials.", "lab_check_and_known_error": "This kind missed its lab check for levels, sites and ionisation energies, and passed it for the type of doping. The levels were measured by tunnelling in Mo and W dichalcogenides on substrates, while these sheets are free, and are themselves uncertain by 0.1 to 0.35 eV. With spin–orbit shifts added, HSE06's one-electron levels missed 21 measured depths by 0.30 eV on average (14% of the gap, against a mark of 10%), mostly by being shallower, and ordered 87% of clearly different pairs rightly. Its charge transition levels missed 12 by 0.29 eV (15%), the screened hybrid's by 0.27 (14%), and both ordered only 55% rightly. HSE06 had the measured type of doping in 24 of 26 cases, and the site, shape or spin in 10 of 14, some of them measured on thicker crystals, and two hosts' ionisation energies missed by 3% on average. Before doubtful measurements were set aside those were 25 of 29, 10 of 15 and, for three hosts, 6%. No formation energy was checked against a measurement. In r²SCAN+rVV10, and mostly in Mo and W dichalcogenides, a cell about twice as large moved formation energies and levels by 0.02 eV on average (under 1% of the mean energy or gap), though a shallow carrier's can move by 0.2. In that functional VASP repeated 49 formation energies to 0.02 eV on average (0.7% of their mean size), and 99 levels to under 0.01 eV (0.3% of the gap). In 59 cases from across this kind, a search with three times the starts found an HSE06 state that was over 0.1 eV lower (4% of a typical gap) at 10 of 195 charges, by up to 0.85 eV, though at none in a Mo or W dichalcogenide.", "definitions": "A defect counts as named while its guests stay near their sites and no other atom leaves its own by most of a bond. Other defects of the same atoms, such as swaps, weren't searched in full. Charge transition levels are thermodynamic, between the lowest shapes and spins found at each charge, and include the weakly screened energy of charging a sheet in vacuum. Of the band gaps, only the screened hybrid's and G₀W₀'s have that energy too, so a level just beyond another method's edge (a negative depth) can be inside a free sheet's gap. The screened hybrid's depths can be a few tenths of an eV too large, as its gap is mostly wider than G₀W₀'s and lacks spin–orbit coupling. A substrate or a dielectric would narrow the gap, and make donors and acceptors shallower. A carrier spreads over the cell if its mean weight on the outer half of the atoms is over 60% of that on all. A charge that is only such a carrier isn't counted, and a method that doesn't hold a charge has no value for its levels. A defect that is positive at mid-gap acts as a donor, and one that is negative as an acceptor, while a neutral one may still be a deep trap. There two charges are given where a level lies within 0.1 eV, and a neutral defect's spread carrier counts as given up. The screening length is 2π times the in-plane polarisability. One-electron levels are Kohn–Sham eigenvalues above that method's valence band, aligned by the far atoms with no charge correction. They're among the ten bands on either side of the last filled one, less those that spread over the cell. Without spin or spin–orbit coupling each holds two electrons. HSE06's solid reservoirs have r²SCAN+rVV10's cells, which are scaled to its own minimum unless they hold layers, chains or molecules. In a limit that is rich in one of the host's elements, the monolayer sets the other's, and no further compound is considered. A method in which the monolayer is unstable against its elements has no such limits. Heights count from the bent sheet, and nearest atoms are in Å from the defect's middle, with z along the normal. Moments are Hirshfeld's. A small v is a vacancy.", "notes": ["As_Se–v_Se(across)(-2) has opposed moments in HSE06, which favours them, so it may be a broken-symmetry stand-in for the true spin state. Its largest moment is 0.7 μB there, and 0.6 in r²SCAN+rVV10.", "At the charge +2, r²SCAN+rVV10 didn't hold a further hole at the defect.", "In HSE06 the charge +1 is stable over less than 0.15 eV, which is within the method's error."], "host_values": {"lattice_constants_Å": {"HSE06": [3.281], "r²SCAN+rVV10": [3.304], "rev-vdW-DF2": [3.304]}, "bonds_in_HSE06_Å": {"Mo–Se": [2.51]}, "band_gap_eV": {"HSE06": 1.98, "screened hybrid": 2.44, "r²SCAN+rVV10": 1.57, "rev-vdW-DF2": 1.49, "r²SCAN+rVV10 with spin–orbit coupling": 1.46, "G₀W₀ from r²SCAN, on HSE06's structure": 2.18}, "valence_band_from_the_vacuum_eV": {"HSE06": -5.72, "screened hybrid": -5.99, "r²SCAN+rVV10": -5.58, "rev-vdW-DF2": -5.53, "r²SCAN+rVV10 with spin–orbit coupling": -5.48}, "static_screening_length_in_r²SCAN+rVV10_Å": 49.5, "carriers_trapped_by_the_perfect_sheet": {"about": "In the same cells and methods, the sheet with no defect was searched for a pair of holes or of electrons that traps itself, from joined atoms and broken bonds, and in HSE06 for a single carrier, from a few distortions. A positive depth means that they are lower trapped than in the band, and a negative one that the state is metastable. No barrier to trapping was calculated, and none of this was checked against a measurement.", "states": [{"carriers": "an electron", "structure_in_HSE06": "No bond is made or broken. The largest moment is 0.53 μB, on Mo.", "transition": "(0/-1)", "below_the_conduction_band_eV": {"HSE06": -0.29, "screened hybrid": -0.07}}]}, "formation_energy_eV_per_formula_unit": {"HSE06": -2.31, "r²SCAN+rVV10": -2.05, "rev-vdW-DF2": -1.85}}, "formation_energy_when_neutral_eV": {"from solid As (R-3m) and solid Se (P3_121)": {"HSE06": 4.55, "r²SCAN+rVV10": 4.55, "rev-vdW-DF2": 4.34}, "on the two limits": "They are lower bounds, since a guest's own compounds with the host's elements may form first, which can raise them by several eV.", "Mo-rich, with As from solid As (R-3m)": {"HSE06": 2.24, "r²SCAN+rVV10": 2.5, "rev-vdW-DF2": 2.49}, "Se-rich, with As from solid As (R-3m)": {"HSE06": 4.55, "r²SCAN+rVV10": 4.55, "rev-vdW-DF2": 4.34}}, "energy_to_part_it_into_its_two_neutral_defects_eV": {"HSE06": 0.12, "r²SCAN+rVV10": 0.08, "rev-vdW-DF2": -0.04}, "charge_with_the_Fermi_level_at_mid_gap": {"HSE06": "-1", "screened hybrid": "-1", "r²SCAN+rVV10": "-1", "rev-vdW-DF2": "-1"}, "charges_stable_within_the_gap": {"HSE06": [1, 0, -1], "screened hybrid": [1, 0, -1]}, "charge_transition_levels": [{"transition": "(+1/0)", "from_the_vacuum_eV": {"HSE06": -5.67, "screened hybrid": -5.69, "r²SCAN+rVV10": -5.62, "rev-vdW-DF2": -5.65, "r²SCAN+rVV10 with spin–orbit coupling": -5.62}, "above_the_valence_band_eV": {"HSE06": 0.06, "screened hybrid": 0.29, "r²SCAN+rVV10": -0.04, "rev-vdW-DF2": -0.12, "r²SCAN+rVV10 with spin–orbit coupling": -0.14}, "below_the_conduction_band_eV": {"HSE06": 1.92, "screened hybrid": 2.14, "r²SCAN+rVV10": 1.61, "rev-vdW-DF2": 1.61, "r²SCAN+rVV10 with spin–orbit coupling": 1.6}}, {"transition": "(0/-1)", "from_the_vacuum_eV": {"HSE06": -4.92, "screened hybrid": -4.95, "r²SCAN+rVV10": -4.93, "rev-vdW-DF2": -5.01, "r²SCAN+rVV10 with spin–orbit coupling": -4.92}, "above_the_valence_band_eV": {"HSE06": 0.8, "screened hybrid": 1.03, "r²SCAN+rVV10": 0.65, "rev-vdW-DF2": 0.52, "r²SCAN+rVV10 with spin–orbit coupling": 0.56}, "below_the_conduction_band_eV": {"HSE06": 1.18, "screened hybrid": 1.4, "r²SCAN+rVV10": 0.92, "rev-vdW-DF2": 0.97, "r²SCAN+rVV10 with spin–orbit coupling": 0.91}}, {"transition": "(-1/-2)", "from_the_vacuum_eV": {"HSE06": -3.36, "screened hybrid": -3.33, "r²SCAN+rVV10": -3.35, "rev-vdW-DF2": -3.28, "r²SCAN+rVV10 with spin–orbit coupling": -3.35}, "above_the_valence_band_eV": {"HSE06": 2.37, "screened hybrid": 2.65, "r²SCAN+rVV10": 2.23, "rev-vdW-DF2": 2.25, "r²SCAN+rVV10 with spin–orbit coupling": 2.13}, "below_the_conduction_band_eV": {"HSE06": -0.39, "screened hybrid": -0.22, "r²SCAN+rVV10": -0.66, "rev-vdW-DF2": -0.76, "r²SCAN+rVV10 with spin–orbit coupling": -0.67}, "notes_on_the_results": {"caution": ["In HSE06 and the screened hybrid the perfect sheet's own level for trapped electrons is deeper than this one or within 0.2 eV of it, so in this step the defect holds them little better, if at all."]}}], "agreement_of_the_methods": "HSE06, r²SCAN+rVV10 and rev-vdW-DF2 agree on the sign of the formation energy from the elements, and span 0.21 eV, or 5% of the largest. HSE06, screened hybrid, r²SCAN+rVV10 and rev-vdW-DF2 agree on its charge at mid-gap. From the vacuum, the 4 functionals' (+1/0) levels span 0.07 eV, or 4% of HSE06's gap. From the vacuum, the 4 functionals' (0/-1) levels span 0.09 eV, or 5% of HSE06's gap. From the vacuum, the 4 functionals' (-1/-2) levels span 0.08 eV, or 4% of HSE06's gap.", "states": [{"charge": 1, "method": "HSE06", "net_spin_μB": 0, "structure": "One As lies 0.38 Å inwards from a site of Se, with 3 Mo at 2.38 Å. A site of Se is empty, and around it Mo–Mo is 3.53 Å, against 3.28 Å in the perfect sheet. The two sites are 3.30 Å apart, one above the other.", "Bader_charges_e": ["As -0.46"], "one_electron_levels_in_the_gap_eV": {"HSE06": ["1.01: empty, 52% on Mo, 26% on As, 22% on Se", "1.25 (×2): empty, 72% on Mo, 28% on Se"], "r²SCAN+rVV10 with spin–orbit coupling": ["0.57 (×2): empty", "0.73 (×4): empty"]}, "charge_correction_eV": 0.74, "nearest_atoms": ["As 0.00 0.00 1.33", "Mo 0.00 -2.04 0.11", "Mo -1.76 1.02 0.11", "Mo 1.76 1.02 0.11", "Se 1.63 2.81 -1.61", "Se -1.62 -2.82 -1.61", "Se -1.63 2.82 -1.61", "Se 1.62 -2.82 -1.61", "Se -3.25 0.00 -1.61", "Se 3.26 0.00 -1.61", "Se -1.70 2.88 1.74", "Se 1.70 2.88 1.74", "Se 3.34 0.03 1.74", "Se -3.34 0.03 1.74", "Se -1.65 -2.91 1.74", "Se 1.65 -2.91 1.74"]}, {"charge": 0, "method": "HSE06", "net_spin_μB": 1, "structure": "One As lies on a site of Se, with 3 Mo at 2.46 Å. A site of Se is empty, and around it Mo–Mo is 3.30 Å, against 3.28 Å in the perfect sheet. The two sites are 3.30 Å apart, one above the other.", "largest_moments_μB": ["Mo 0.26", "Mo 0.26", "Mo 0.25", "As 0.23"], "Bader_charges_e": ["As -0.41"], "one_electron_levels_in_the_gap_eV": {"HSE06": ["1.43 (×2): up, empty, 72% on Mo, 28% on Se", "0.96: down, empty, 56% on Mo, 23% on As, 21% on Se", "1.67 (×2): down, empty, 73% on Mo, 26% on Se"], "r²SCAN+rVV10 with spin–orbit coupling": ["0.48: empty", "0.92 (×2): empty", "1.09: empty", "1.12: empty"]}, "nearest_atoms": ["As 0.00 0.00 1.66", "Mo 0.00 -1.90 0.11", "Mo -1.65 0.95 0.11", "Mo 1.65 0.95 0.11", "Se 1.61 -2.78 -1.60", "Se 1.60 2.78 -1.60", "Se -1.61 -2.78 -1.60", "Se -1.60 2.78 -1.60", "Se 3.21 0.00 -1.60", "Se -3.21 0.00 -1.60", "Se -1.67 2.84 1.72", "Se 3.29 0.03 1.73", "Se 1.67 2.84 1.72", "Se -3.29 0.03 1.72", "Se 1.62 -2.86 1.73", "Se -1.62 -2.86 1.72"], "next_states_found": [{"higher_by_eV": {"HSE06": 0.25}, "net_spin_μB": 1, "structure": "One As lies 0.18 Å outwards from a site of Se, with 3 Mo at 2.51 (×2) and 2.55 Å. A site of Se is empty, and around it Mo–Mo is 3.05 (×2) and 3.12 Å, against 3.28 Å in the perfect sheet. The two sites are 3.30 Å apart, one above the other."}]}, {"charge": -1, "method": "HSE06", "net_spin_μB": 0, "structure": "One As lies 0.15 Å outwards from a site of Se, with 3 Mo at 2.51 Å. A site of Se is empty, and around it Mo–Mo is 3.10 Å, against 3.28 Å in the perfect sheet. The two sites are 3.30 Å apart, one above the other.", "Bader_charges_e": ["As -0.36"], "one_electron_levels_in_the_gap_eV": {"HSE06": ["0.06: filled, 62% on Mo, 27% on Se, 11% on As", "1.87 (×2): empty, 72% on Mo, 27% on Se"], "r²SCAN+rVV10 with spin–orbit coupling": ["0.04 (×2): filled", "1.31 (×2): empty", "1.35 (×2): empty"]}, "charge_correction_eV": 0.74, "nearest_atoms": ["As 0.00 0.00 1.86", "Mo 0.00 -1.79 0.10", "Mo 1.55 0.89 0.10", "Mo -1.55 0.89 0.10", "Se -1.58 2.75 -1.59", "Se -3.17 -0.01 -1.60", "Se 1.59 -2.74 -1.59", "Se 3.17 -0.01 -1.59", "Se 1.58 2.75 -1.59", "Se -1.59 -2.74 -1.59", "Se -1.64 2.80 1.71", "Se -3.24 0.02 1.71", "Se 1.60 -2.82 1.71", "Se 3.24 0.02 1.71", "Se 1.64 2.80 1.71", "Se -1.60 -2.82 1.71"]}, {"charge": -2, "method": "HSE06", "net_spin_μB": 1, "structure": "One As lies 0.13 Å outwards from a site of Se, with 3 Mo at 2.52 Å. A site of Se is empty, and around it Mo–Mo is 3.14 (×2) and 3.28 Å, against 3.28 Å in the perfect sheet. The two sites are 3.30 Å apart, one above the other.", "largest_moments_μB": ["Mo 0.73", "Mo 0.72", "Mo -0.38", "Mo -0.16"], "Bader_charges_e": ["As -0.45"], "one_electron_levels_in_the_gap_eV": {"HSE06": ["0.20: up, filled, 63% on Mo, 26% on Se, 11% on As", "0.28: up, filled, 55% on Mo, 25% on Se, 20% on As", "0.91: up, filled, 72% on Mo, 27% on Se", "0.07: down, filled, 62% on Mo, 28% on Se, 10% on As", "0.16: down, filled, 71% on Mo, 24% on Se, 6% on As", "0.27: down, filled, 71% on Mo, 26% on Se", "0.49: down, filled, 60% on Mo, 23% on Se, 17% on As"], "r²SCAN+rVV10 with spin–orbit coupling": ["0.02: filled", "0.05: filled", "0.08: filled", "0.19: filled", "0.23: filled", "0.27: filled", "0.43: filled", "1.01: filled"]}, "charge_correction_eV": 2.94, "nearest_atoms": ["As 0.01 0.00 1.84", "Mo -1.56 0.90 0.10", "Mo -0.06 -1.86 0.14", "Mo 1.58 0.98 0.14", "Se -1.57 2.76 -1.60", "Se -3.17 -0.02 -1.60", "Se 1.57 -2.75 -1.57", "Se 3.16 0.02 -1.57", "Se 1.58 2.79 -1.60", "Se -1.62 -2.76 -1.60", "Se -1.64 2.81 1.71", "Se -3.25 0.02 1.71", "Se 1.63 -2.83 1.73", "Se 3.27 0.01 1.73", "Se -1.66 -2.85 1.74", "Se 1.64 2.86 1.75"], "next_states_found": [{"higher_by_eV": {"HSE06": 0.22}, "net_spin_μB": 3, "structure": "One As lies on a site of Se, with 3 Mo at 2.50 Å. A site of Se is empty, and around it Mo–Mo is 3.39 Å, against 3.28 Å in the perfect sheet. The two sites are 3.30 Å apart, one above the other."}]}], "lowest_neutral_shapes_of_the_search": [{"method": "r²SCAN+rVV10, roughly, in the small cell", "above_the_lowest_eV": 0.0, "net_spin_μB": 1, "structure": "One As lies 0.08 Å inwards from a site of Se, with 3 Mo at 2.46 Å. A site of Se is empty, and around it Mo–Mo is 3.32 Å, against 3.30 Å in the perfect sheet. The two sites are 3.32 Å apart, one above the other."}, {"method": "r²SCAN+rVV10, roughly, in the small cell", "above_the_lowest_eV": 0.2, "net_spin_μB": 1, "structure": "One As lies 0.20 Å outwards from a site of Se, with 3 Mo at 2.54 Å. A site of Se is empty, and around it Mo–Mo is 3.00, 3.03 and 3.10 Å, against 3.30 Å in the perfect sheet. The two sites are 3.32 Å apart, one above the other."}, {"method": "r²SCAN+rVV10, roughly, in the small cell", "above_the_lowest_eV": 0.36, "net_spin_μB": 1, "structure": "One As lies 0.43 Å inwards from a site of Se, with 3 Mo at 2.38 Å. A site of Se is empty, and around it Mo–Mo is 3.54 (×2) and 3.66 Å, against 3.30 Å in the perfect sheet. The two sites are 3.32 Å apart, one above the other."}, {"method": "r²SCAN+rVV10, roughly, in the small cell", "above_the_lowest_eV": 2.39, "net_spin_μB": 1, "structure": "One As lies 0.38 Å outwards and 1.05 Å sideways from a site of Se, with 2 Mo at 2.43 and 2.79 Å and 1 Se at 2.48 Å. From it, that site's other neighbours are 1 Mo at 3.51 Å. A site of Se is empty, and around it Mo–Mo is 2.51, 2.80 and 3.17 Å, against 3.30 Å in the perfect sheet. The two sites are 3.32 Å apart, one above the other. Of the host's atoms, these have drawn together: Mo–Mo from 3.30 to 2.51 Å and Mo–Mo from 3.30 to 2.80 Å. Of the host's atoms, these have drawn apart: Mo–Se from 2.53 to 3.50 Å."}], "run_times": ["r²SCAN+rVV10 single point in our DFT code (48 atoms): 16 s on 4 vCPUs (AMD EPYC).", "r²SCAN+rVV10 rough relaxations of the search, up to eight in turn, in our DFT code, 19 runs (47 atoms): 55 to 2,503 s each on 4 vCPUs (AMD EPYC 9755).", "relaxations with a learned potential, and not DFT (47 atoms): 2 s on one shared H100.", "r²SCAN+rVV10 single point in our DFT code, 6 runs (107 to 108 atoms): 37 to 256 s each on 16 vCPUs (AMD EPYC, AMD EPYC 9755).", "r²SCAN+rVV10 relaxation in our DFT code, 10 runs (107 atoms): 123 to 333 s each on 16 vCPUs (AMD EPYC 9755).", "HSE06 single point in our DFT code (108 atoms): 18 s on one H200.", "HSE06 relaxation in our DFT code, 10 runs (107 atoms): 14 to 37 s each on one H100.", "HSE06 search for a lower electronic state in our DFT code, 4 runs (107 atoms): 51 to 75 s each on one H100.", "r²SCAN+rVV10 search for a lower electronic state in our DFT code, 4 runs (107 atoms): 546 to 975 s each on 16 vCPUs (AMD EPYC 9755).", "screened hybrid single point in our DFT code (108 atoms): 23 s on one H200.", "screened hybrid single point with a search for a lower electronic state in our DFT code, 4 runs (107 atoms): 44 to 125 s each on one H100.", "rev-vdW-DF2 single point in our DFT code (108 atoms): 30 s on 16 vCPUs (AMD EPYC).", "rev-vdW-DF2 relaxation with a search for a lower electronic state in our DFT code, 4 runs (107 atoms): 143 to 481 s each on 16 vCPUs (AMD EPYC 9755).", "r²SCAN+rVV10 spin–orbit single point in our DFT code (108 atoms): 14 s on one H200.", "r²SCAN+rVV10 spin–orbit single point with a search for a lower electronic state in our DFT code, 4 runs (107 atoms): 22 to 52 s each on one H100."]}